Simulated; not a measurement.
{"formula": "MgBeSi2P4", "space_group": "I-4", "property": "point defect", "of": {"defect": "Li on Mg's site"}, "method": {"name": "HSE06 supercell at one k-point, with the atoms held where r²SCAN left them after a search in PBEsol, and corrected for its size", "program": "VASP 6.6.1, with our DFT code for the band gap and the permittivities, and pydefect 0.10.1 for the correction", "known_error": "Only two deep acceptors' levels were checked, which were 0.06 and 0.13 eV deeper than measured; it binds localised holes less deeply than our study in r²SCAN, by up to 2 eV in the widest gaps."}, "notes": ["Charges from +1 to −1 were calculated, in a supercell of 48 atoms whose images lie 10.0 Å apart. There, at one mean-value k-point, away from Γ, VASP relaxed ten defect structures with PBEsol, and then, with r²SCAN, the best at each charge that the defect held. A relaxation stops, often at its first step in the second functional, once it is predicted to gain under 4 meV more in the first or 8 meV in the second, and that gain is counted. One that runs out of steps may have up to 50 meV left. The size correction (after Kumagai and Oba) uses a static permittivity of 10.1 to 10.4 by axis.", "Only the nearest neighbours are listed, so longer bonds may be left out.", "The remaining notes are on the crystal's structure and ground state.", "The gap in r²SCAN is typically 20 to 30% too narrow, by our tests."], "caution": "Some of these results are doubtful; see the notes after them.", "structure": {"cell": {"a": 5.368, "c": 10.417}, "sites": [["Mg", "2a", 0, 0, 0], ["Be", "2c", 0, 0.5, 0.25], ["Si", "2b", 0, 0, 0.5], ["Si", "2d", 0, 0.5, 0.75], ["P", "8g", 0.2288, 0.2354, 0.3657]], "relaxed_in": "r²SCAN", "starting_structure": "a calculated one from the Open Quantum Materials Database"}, "values": {"host_band_gap_eV": 1.98, "stable_charges": [0, -1], "further_charges_may_be_stable": true, "transition_levels": [{"charges": "0/-1", "above_valence_band_eV": null, "below_conduction_band_eV": null}]}, "ground_state": {"method": "r²SCAN", "program": "our DFT code", "energy_above_hull_meV_per_atom": 54, "magnetic_order": "none"}, "notes_on_the_results": {"notes": ["VASP then ran HSE06 on three of the defect's structures and on the perfect cell, with the atoms held. Those are the states that were stable in r²SCAN or might become so, and the hybrid hasn't tested any other charge. The valence-band top is the perfect cell's highest level, moved by r²SCAN's step from its k-point to the true top, and the gap of 2.0 eV is HSE06's by our DFT code.", "A carrier is widely spread in the hybrid. In so small a cell its exchange with itself and the size correction then make its level too deep, so that isn't settled. In our tests such acceptors came out 0.15 to 0.35 eV deeper than measured.", "As the Fermi level rises through the gap, the defect's charge goes from 0 to −1. (0/−1) isn't settled, and came out 0.36 eV above the valence-band top and 1.62 eV below the conduction-band bottom. No positive state was found to be stable in the gap (but no starting structure put a second hole into the first one's distortion).", "Counting from the valence-band top, the study from r²SCAN's energies, in the same gap, has (0/−1) at 0.45 eV. That study's energy at a charge of 0 isn't plain r²SCAN's, whose self-interaction tends to spread a carrier. The trapped hole's energy is taken from its orbital, as calculated in the same structure without that carrier.", "At a charge of −1, it has 4 P at 2.37 Å, where Mg had 4 P at 2.47 Å. At a charge of 0, with one unpaired electron and 51% of the atoms' spin on one P, it has 4 P at 2.36 to 2.58 Å, where Mg had 4 P at 2.47 Å.", "At a charge of 0 a carrier has a wide orbital, which in so small a cell gains up to 0.15 eV too much by exchange with itself, so it may be bound that much less. With self-interaction taken out, the study in r²SCAN traps a hole 0.45 eV from the valence-band top, at a charge of 0. Methods can differ by half an eV or more on such a carrier, even on one structure."]}, "run_times": {"this_property": ["Our DFT code, r²SCAN single point (8 atoms, 75 k-points): 4 s on 4 vCPUs (Intel Xeon 6975P-C).", "Our DFT code, HSE06 single point with band energies (8 atoms, 75 k-points, bands at 4 k-points): 44 s on 16 vCPUs (Intel Xeon).", "Our DFT code, r²SCAN single point with band energies (8 atoms, 128 k-points, bands at 4 k-points): 4 s on 4 vCPUs (AMD EPYC 9R45).", "Our DFT code, r²SCAN DFPT Γ-point phonons, permittivity and Born charges with their ground state (8 atoms, 5×5×5 k-mesh, further k-points of its own for the field's response): 52 s on 4 vCPUs (Intel Xeon 6975P-C).", "pydefect, finite-size charge corrections, 14 runs: 2 to 4 s each on 4 vCPUs, summing to 38 s.", "Its runs, timed or not, include those on the perfect crystal, and the semilocal search for the defect's structures."]}}